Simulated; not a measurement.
{"formula": "Sr5Ca3Mn7TiO24", "space_group": "Cm", "property": "refractive index and optical absorption", "method": {"name": "r²SCAN+U by independent particles, moved to HSE06's gap, without excitons, local fields, phonons or spin–orbit coupling", "program": "dft", "known_error": "We have no test on magnets, and in our tests on 54 other crystals with direct gaps over 1.2 eV, it missed the refractive index measured below the gap by 3% on average."}, "notes": ["The onsets share the error of HSE06's gap. In our tests on 44 magnetic insulators of 3d metals, HSE06 missed the measured gap, mostly an edge of absorption, by 0.7 eV on average, and was usually too wide.", "The remaining notes are on the crystal's structure and ground state.", "In our tests on oxides, the gap in r²SCAN with a U missed measured ones by 0.5 eV on average, and was about as often too wide as too narrow.", "r²SCAN+U can choose the wrong magnetic order, or give one to a crystal that really has none."], "caution": "Some of these results are doubtful; see the notes after them.", "structure": {"cell": {"a": 10.765, "b": 10.693, "c": 7.544, "beta": 90.03}, "sites": [["Sr", "2a", 0, 0, 0], ["Sr", "2a", -0.0008, 0, 0.4981], ["Sr", "2a", 0.4967, 0, -0.0005], ["Sr", "4b", 0.2462, 0.2492, 0.0004], ["Ca", "2a", 0.4945, 0, 0.4972], ["Ca", "4b", 0.2486, 0.247, 0.4974], ["Mn", "2a", 0.2481, 0, 0.2522], ["Mn", "2a", 0.2481, 0, 0.7458], ["Mn", "2a", 0.7457, 0, 0.2513], ["Mn", "4b", 0.4978, 0.2489, 0.2521], ["Mn", "4b", 0.4976, 0.2491, 0.7458], ["Ti", "2a", 0.7454, 0, 0.7453], ["O", "2a", 0.2661, 0, 0.9993], ["O", "2a", 0.2283, 0, 0.4988], ["O", "2a", 0.7202, 0, 0.4945], ["O", "2a", 0.7673, 0, 0.0034], ["O", "4b", 0.1196, 0.3735, 0.7687], ["O", "4b", 0.1212, 0.3754, 0.2262], ["O", "4b", 0.123, 0.1252, 0.2333], ["O", "4b", 0.1232, 0.1251, 0.7654], ["O", "4b", 0.3693, 0.3714, 0.2797], ["O", "4b", 0.373, 0.1243, 0.2797], ["O", "4b", 0.373, 0.1243, 0.7179], ["O", "4b", 0.3721, 0.3705, 0.7218], ["O", "4b", 0.5267, 0.2448, 0.4986], ["O", "4b", 0.4772, 0.2516, 0.9996]], "relaxed_in": "r²SCAN+U (U = 1.7 eV on Mn and 1.4 eV on Ti)", "starting_structure": "a calculated one from the Materials Project"}, "values": {"refractive_index_at_long_wavelengths": 2.55, "electronic_permittivity": 6.5, "refractive_index_at_589_nm": 2.9, "refractive_index_at_589_nm_by_polarisation": {"along b": 2.88, "at 16° from c": 2.91, "at 16° from a": 2.91}, "birefringence_at_long_wavelengths": 0.016, "birefringence_at_589_nm": 0.031, "abbe_number": null, "onset_of_direct_absorption_at_1_per_μm_eV": 2.34, "onset_above_band_gap_eV": 0.34, "onset_of_direct_absorption_at_10_per_μm_eV": 2.54, "direct_absorption_at_589_nm_per_μm": 0.0064, "efficiency_of_an_ideal_solar_cell_0.5_μm_thick_by_direct_absorption_percent": 13.7}, "ground_state": {"method": "r²SCAN+U", "program": "dft", "energy_above_hull_meV_per_atom": 38, "magnetic_order": "ferrimagnetic", "kind_of_order_is_decided_in_this_method": false}, "notes_on_the_results": {"notes": ["Every transition is moved up by 1.04 eV, which makes the least direct gap 2.01 eV, as in HSE06. That is also its band gap. The calculated cell is nearly 4 copies of a smaller one, whose bands it folds together, so the least direct gap here may be an indirect gap of that smaller cell.", "The transition across r²SCAN+U's least direct gap, at Γ in this cell's folded zone, is forbidden or nearly so: its Kane energy 2|p|²/m is under 0.01 eV. The first transition at that point whose mean Kane energy is 1 eV or more lies 0.47 eV higher.", "Direct absorption that is under 1 per μm, but can still matter in a thick piece, begins at the least direct gap of 2.01 eV.", "The polarisations' onsets lie close together: their spread, from where one reaches 1 per μm to where all do, is 0.01 eV.", "Up to 9 eV, the mean ε₂, smoothed by 0.1 eV, has peaks of 7.2 at 3.2 eV, 7.9 at 5.2 eV and 6.5 at 6.2 eV.", "Light of 589 nm lies above the direct gap, so the index there is the real part of a complex one, which we haven't tested and which can change fast with the wavelength. The mean index rises by 0.5689 from 656 to 486 nm, for an Abbe number of 3.3, which doesn't count, since the crystal absorbs at or near those wavelengths.", "Sunlight (AM1.5G) offers 14.5 mA/cm² above the band gap of 2.01 eV, of which a film 500 nm thick on a mirror, with no reflection at its front, absorbs 8.8. With only the radiative loss of a perfect absorber with that gap, a film's efficiency would be 13.7%. That is as uncertain as the absorption near the edge.", "The shift exceeds the gap that it corrects, so the strength of the absorption near the edge is uncertain. Where that absorption is strong, the index is uncertain too, even at long wavelengths. In a magnet one shift for all transitions is crude, and those within an ion's own shell, which colour many such crystals, are missing.", "The remaining notes are on the crystal's structure and ground state.", "The magnetic order is undecided, since the lowest states are too close to rank with confidence."]}, "run_times": {"this_property": ["HSE06 single point with band energies (40 atoms, 16 k-points, bands at 2 k-points, spin-polarised): 3.6 min on 16 vCPUs (Intel Xeon).", "r²SCAN+U single point with independent-particle optics (40 atoms, 96 k-points, 24-point k-mesh for the optics, 354 bands, k·p interpolation between the k-points, spin-polarised): 6.3 min on 16 vCPUs (Intel Xeon).", "r²SCAN+U single point with independent-particle optics (40 atoms, 96 k-points, 1 k-point for the optics, 129 empty bands, spin-polarised): 5.6 min on 16 vCPUs (Intel Xeon).", "Together these used 4.1 vCPU-hours."]}}